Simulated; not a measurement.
{"formula": "GeSb3Se6", "space_group": "R3", "property": "Mössbauer parameters", "of": {"nucleus": "121Sb"}, "method": {"name": "r²SCAN+rVV10", "program": "dft", "known_error": "In our tests its isomer shifts missed 16 measured ones by 0.5 mm/s on average, and its quadrupole couplings missed 83 measured ones of various elements, three of them Sb's, by 10% in the median."}, "notes": ["The parameters are for atoms at rest. Velocities are for the γ ray of 37.13 keV. The coupling is eQVzz, for the ground level's tabulated quadrupole moment Q of −543 mb (Stone, IAEA, INDC(NDS)-0833, 2021). A site's number counts its element's sites in the structure's order.", "The isomer shift is against InSb, from the density at the nucleus by a straight line that is fitted to the measured shifts of 16 sites. In our tests that line put InSb itself at +0.47 mm/s, and not at zero. How well it ranks similar crystals hasn't been tested.", "Spin–orbit coupling is left out, which can move the gradients at and beside Sb. In our tests it moved some heavy elements' by next to nothing, and Bi's in Bi₂Se₃ by over half."], "structure": {"cell": {"a": 6.81, "c": 22.416}, "sites": [["Ge", "3a", 0, 0, 0], ["Sb", "3a", 0, 0, 0.177], ["Sb", "3a", 0, 0, 0.5073], ["Sb", "3a", 0, 0, 0.6772], ["Se", "9b", -0.0024, 0.3573, 0.2812], ["Se", "9b", 0.0063, 0.6412, 0.7782]], "relaxed_in": "r²SCAN+rVV10", "starting_structure": "a calculated one from the Alexandria database"}, "values": {"sites": {"Sb1": {"isomer_shift_mm_per_s": -4.48, "quadrupole_coupling_mm_per_s": 7.37, "Vzz_1e21_V_per_m2": -16.8, "asymmetry": 0, "Vzz_axis": "along c"}, "Sb2": {"isomer_shift_mm_per_s": -4.94, "quadrupole_coupling_mm_per_s": 3.75, "Vzz_1e21_V_per_m2": -8.55, "asymmetry": 0, "Vzz_axis": "along c"}, "Sb3": {"isomer_shift_mm_per_s": -4.7, "quadrupole_coupling_mm_per_s": 7.1, "Vzz_1e21_V_per_m2": -16.2, "asymmetry": 0, "Vzz_axis": "along c"}}, "mean_isomer_shift_mm_per_s": -4.71}, "ground_state": {"method": "r²SCAN+rVV10", "program": "dft", "energy_above_hull_meV_per_atom": 117, "magnetic_order": "none"}, "notes_on_the_results": {"notes": ["By Löwdin's projections, Sb1's valence shell holds 1.82 s and 2.54 p electrons, of which the p orbital along the axis of Vzz holds 0.96 electrons, and the two across it 0.79 each on average; Sb2's valence shell holds 1.83 s and 2.54 p electrons, of which the p orbital along the axis of Vzz holds 0.92 electrons, and the two across it 0.81 each on average; Sb3's valence shell holds 1.82 s and 2.53 p electrons, of which the p orbital along the axis of Vzz holds 0.96 electrons, and the two across it 0.79 each on average. These counts move charge from anions to cations, so they compare only between sites with like neighbours, and to about 0.03 electron. In our tests an imbalance of under 0.2 electron followed the gradient poorly. In a few test crystals an s electron was worth about −19 mm/s of shift, and a p electron +1."]}, "run_times": {"this_property": ["r²SCAN+rVV10 single point with electric field gradients, 2 runs (10 atoms): 42 s (675 k-points) and 60 s (1,568 k-points) on 16 vCPUs (AMD EPYC).", "r²SCAN+rVV10 single point (10 atoms, 320 k-points): 28 s on 16 vCPUs (AMD EPYC).", "Together these used 35 vCPU-minutes."]}}